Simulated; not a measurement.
{"formula": "C10H16ClN3O3", "space_group": "P-1", "property": "relaxed structure and formation energy", "method": {"name": "r²SCAN+rVV10", "program": "dft", "known_error": "On molecular and organic crystals with hydrogen in our tests, none with a Hubbard U, it put 14 formation energies 0.1 eV per atom below their measured enthalpies, and made volumes 5% too small, on average. Its competing phases and elements may have used any of our builds. Put on one zero, their energies agreed within 0.13 meV per atom in nine of ten, but about one magnetic run in fifty ended in another state."}, "notes": ["The hull is built from a list of measured and predicted phases of these elements, in the same method. Most of those were relaxed by a learned potential and then loosely by DFT, which in a few left the potential's cell as it was.", "The formation energy leaves out zero-point energy, which matters with so much hydrogen, and in our tests those of compounds rich in N–H bonds lay 0.06 to 0.19 eV per atom below their measured enthalpies.", "The cohesive energy is relative to free atoms, and not to free molecules.", "An organic compound can lie far above the hull and still keep, since its bonds change only over high barriers.", "The groups are judged by their atoms' distances, and leave out bonds to metals.", "A label such as C1 counts that element's sites, in the structure's order.", "The formation energy is relative to graphite, H₂ molecules, O₂ molecules, N₂ molecules and Cl₂ molecules.", "Our list of phases has no other structure of this formula, so none was compared."], "caution": "Some of these results are doubtful; see the notes after them.", "values": {"formation_energy_eV_per_atom": -0.256, "energy_above_hull_meV_per_atom": 255, "cohesive_energy_eV_per_atom": 4.46, "band_gap_eV": 1.93, "gap_is_direct": true, "least_direct_gap_eV": 1.93, "density_g_per_cm3": 1.49, "volume_Å3_per_atom": 8.86, "magnetic_order": "none", "covalent_groups_of_non_metals_per_formula_unit": {"C10H14N3O2": 1, "H2O": 1}, "dimensions_of_bonding": 0, "is_polar": false, "nearest_neighbours_Å": {"H–O": 0.98, "H–N": 1.04, "C–H": 1.08, "O–N": 1.24, "C–N": 1.37, "H–Cl": 2.08}, "neighbours": {"C1, C2, C8 and C10": "2 H at 1.09 to 1.10 Å (107 to 110° apart), 1 N at 1.46 to 1.49 Å and 1 C at 1.52 Å (N–C–C 109 to 110°)", "C3 and C9": "2 C at 1.40 to 1.42 Å and 1 N at 1.37 to 1.42 Å", "C4, C5, C6 and C7": "1 H at 1.08 Å and 2 C at 1.37 to 1.42 Å (C–C–C 120 to 121°)", "H1": "1 N at 1.04 Å, facing 1 Cl at 2.08 Å (N–H···Cl 167°)", "H2, H3, H4, H6, H7, H8, H9, H10, H12, H13, H15 and H16": "1 C at 1.08 to 1.10 Å", "H5": "1 N at 1.05 Å, facing 1 O at 1.72 Å (N–H···O 158°)", "H11 and H14": "1 O at 0.98 Å, facing 1 Cl at 2.13 to 2.17 Å (O–H···Cl 168 to 170°)", "O1 and O2": "1 N at 1.24 Å", "O3": "2 H at 0.98 Å (105° apart)", "N1": "2 H at 1.04 and 1.05 Å (107° apart) and 2 C at 1.49 Å (C–N–C 112°)", "N2": "2 O at 1.24 Å (122° apart) and 1 C at 1.42 Å", "N3": "3 C (1 at 1.37 and 2 at 1.46 Å)", "Cl": "3 H (1 at 2.08, 1 at 2.13 and 1 at 2.17 Å)"}, "lowest_mixture_of_other_formulas": [{"formula": "NH3·H2O", "space_group": "Pbca", "share_of_atoms": 0.424, "formation_energy_eV_per_atom": -0.675}, {"formula": "C", "share_of_atoms": 0.303}, {"formula": "NH4Cl", "space_group": "P-43m", "share_of_atoms": 0.182, "formation_energy_eV_per_atom": -0.706, "structure_is_from": "the Materials Project"}, {"formula": "H2O", "space_group": "R-3", "share_of_atoms": 0.091, "formation_energy_eV_per_atom": -1.067, "structure_is_from": "the Materials Project"}], "energy_above_that_mixture_meV_per_atom": 255}, "structure": {"cell": {"a": 7.218, "b": 9.093, "c": 9.534, "alpha": 109.63, "beta": 90.9, "gamma": 96.48}, "sites": [["C", "2i", 0.1136, 0.4033, 0.3219], ["C", "2i", 0.2093, 0.4971, 0.1145], ["C", "2i", 0.2218, 0.0555, 0.5983], ["C", "2i", 0.2405, 0.9469, 0.6705], ["C", "2i", 0.2569, 0.0186, 0.4475], ["C", "2i", 0.2898, 0.8017, 0.5916], ["C", "2i", 0.3058, 0.873, 0.3683], ["C", "2i", 0.3035, 0.4763, 0.4008], ["C", "2i", 0.3218, 0.7593, 0.4378], ["C", "2i", 0.3957, 0.566, 0.2007], ["H", "2i", -0.0073, 0.3205, 0.1075], ["H", "2i", 0.0114, 0.4866, 0.3552], ["H", "2i", 0.0647, 0.2963, 0.3448], ["H", "2i", 0.1107, 0.584, 0.1415], ["H", "2i", 0.2047, 0.266, 0.1223], ["H", "2i", 0.224, 0.4546, -0.0052], ["H", "2i", 0.2177, 0.9772, 0.7882], ["H", "2i", 0.244, 0.1028, 0.3916], ["H", "2i", 0.2928, 0.5054, 0.5202], ["H", "2i", 0.3057, 0.7221, 0.6522], ["H", "2i", 0.2941, 0.0058, 0.0766], ["H", "2i", 0.3264, 0.8468, 0.2507], ["H", "2i", 0.4033, 0.3907, 0.3662], ["H", "2i", 0.4517, 0.1455, 0.1122], ["H", "2i", 0.4566, 0.6644, 0.1689], ["H", "2i", 0.4936, 0.478, 0.1739], ["O", "2i", 0.1273, 0.2313, 0.8114], ["O", "2i", 0.1508, 0.3003, 0.6147], ["O", "2i", 0.3236, 0.1176, 0.1352], ["N", "2i", 0.1269, 0.3612, 0.1574], ["N", "2i", 0.1641, 0.2036, 0.6791], ["N", "2i", 0.3717, 0.6137, 0.3608], ["Cl", "2i", 0.2895, 0.7588, 0.9453]], "relaxed_in": "r²SCAN+rVV10", "before_relaxation": {"source": "a measured one from the Crystallography Open Database", "space_group": "P-1", "cell": {"a": 7.404, "b": 9.212, "c": 9.757, "alpha": 110.11, "beta": 90.21, "gamma": 96.48}, "sites": [["C", "2i", 0.1164, 0.4062, 0.3206], ["C", "2i", 0.2023, 0.4943, 0.1148], ["C", "2i", 0.2259, 0.0499, 0.5859], ["C", "2i", 0.2443, 0.9451, 0.6561], ["C", "2i", 0.256, 0.0121, 0.4393], ["C", "2i", 0.2898, 0.8006, 0.5781], ["C", "2i", 0.3009, 0.8672, 0.361], ["C", "2i", 0.302, 0.4773, 0.3922], ["C", "2i", 0.3183, 0.7568, 0.4277], ["C", "2i", 0.3841, 0.5617, 0.1931], ["H", "2i", 0.0109, 0.3277, 0.1189], ["H", "2i", 0.0295, 0.4805, 0.3564], ["H", "2i", 0.0761, 0.3147, 0.3454], ["H", "2i", 0.1205, 0.5738, 0.1384], ["H", "2i", 0.1921, 0.283, 0.1256], ["H", "2i", 0.2165, 0.4581, 0.01], ["H", "2i", 0.2259, 0.9725, 0.7556], ["H", "2i", 0.2459, 0.0846, 0.3937], ["H", "2i", 0.2947, 0.51, 0.4975], ["H", "2i", 0.3022, 0.7301, 0.6255], ["H", "2i", 0.308, 0.022, 0.068], ["H", "2i", 0.3202, 0.8418, 0.2618], ["H", "2i", 0.3864, 0.4001, 0.3625], ["H", "2i", 0.43, 0.149, 0.092], ["H", "2i", 0.4327, 0.6501, 0.1665], ["H", "2i", 0.4681, 0.4841, 0.1632], ["O", "2i", 0.1467, 0.2324, 0.797], ["O", "2i", 0.1553, 0.2926, 0.6037], ["O", "2i", 0.3242, 0.1186, 0.1184], ["N", "2i", 0.124, 0.3618, 0.1596], ["N", "2i", 0.1741, 0.2016, 0.6676], ["N", "2i", 0.3687, 0.6114, 0.351], ["Cl", "2i", 0.281, 0.757, 0.9367]]}}, "measured": ["Measured at an unlisted temperature: a = 7.404 Å, b = 9.212 Å, c = 9.757 Å, α = 110.11°, β = 90.21° and γ = 96.48° (Acta Crystallographica E, 2007; COD 2214575). The relaxed volume is 5.7% smaller. In the measured cell, the relaxed fractional coordinates put every atom but H within 0.21 Å of its measured place, and every H within 0.32 Å. A measured place of H is often rough, above all where it was found with X-rays, which hardly see H and put it too near the atom that it is bonded to."], "notes_on_the_results": {"notes": ["DFT reaches this structure both by itself and after a learned potential has taken the relaxation's first steps. No distortion of lower symmetry was looked for, except any that an order of spins or orbitals brings, so the crystal may be unstable against one.", "Its volume ends 6% smaller than in the measured structure from which it began. The calculation leaves out thermal and zero-point expansion.", "The strongest bonds, judged by their lengths, form separate C₁₀H₁₄O₂N₃ and H₂O groups and single Cl atoms, and the shortest contact between those is H–O at 1.72 Å. Between atoms other than H it is O–N at 2.71 Å.", "No moments survive from a start with parallel spins.", "The band gap is direct, at the zone-boundary point k = (0.5, −0.5, 0). Here k is in the reciprocal axes of the conventional cell.", "In our tests on crystals of molecules, so narrow a gap in r²SCAN+rVV10 was typically 25 to 40% narrower than HSE06's, which may itself be too narrow."]}, "run_times": {"relaxation_and_ground_state": ["The learned potential PET-MAD, first guess at the structure, which DFT may not use (66 atoms): 40 s on 4 vCPUs (Intel Xeon).", "r²SCAN+rVV10 single point, 2 runs (66 atoms, 18 k-points, spin-polarised): 12 to 14 s each on 16 vCPUs (AMD EPYC).", "r²SCAN+rVV10 relaxation, 3 runs (66 atoms): from 23 s (72 k-points, 2 steps) to 38 s (18 k-points, 14 steps) on 16 vCPUs, summing to 88 s.", "r²SCAN+rVV10 single point with band energies, 2 runs (66 atoms, 24 k-points): 17 s (bands at 38 k-points) and 22 s (bands at 76 k-points) on 16 vCPUs (AMD EPYC).", "Together these used 43 vCPU-minutes."]}}